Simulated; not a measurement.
{"formula": "AgHf4S8", "space_group": "F-43m", "property": "plasma frequency and Fermi velocity", "method": {"name": "r²SCAN", "program": "The DFT code and BoltzTraP2 26.3.1", "known_error": "In our tests on 28 metals, its plasma frequencies missed the measured ones by 13% in the median and were mostly too high, most of all in the magnets Fe and FeSn, at 1.7 and 2.6 times the measured."}, "notes": ["BoltzTraP2 interpolated the bands from 35 irreducible k-points. The sums over the Fermi surface are at 300 K, without spin–orbit coupling. The plasma frequency is Drude's, unscreened. All electrons are taken to have one mean free path λ, which isn't calculated. Correlations that make electrons heavier are left out."], "structure": {"cell": {"a": 10.535}, "sites": [["Ag", "4a", 0, 0, 0], ["Hf", "16e", 0.3781, 0.3781, 0.3781], ["S", "16e", 0.1346, 0.1346, 0.1346], ["S", "16e", 0.6195, 0.6195, 0.6195]], "relaxed_in": "r²SCAN", "starting_structure": "a calculated one from the Alexandria database"}, "values": {"plasma_frequency_eV": 2.26, "rms_fermi_velocity_1e5_m_per_s": 3.93, "resistivity_times_mean_free_path_1e-16_ohm_m2": 38.5}, "ground_state": {"method": "r²SCAN", "program": "dft", "energy_above_hull_meV_per_atom": 47, "magnetic_order": "none"}, "notes_on_the_results": {"notes": ["On their own k-mesh, these sums have 0.28 states per eV and atom at the Fermi level.", "The remaining notes are on the crystal's structure and ground state.", "The ground state's Fermi level lies about 0.7 eV above a gap of about 1.0 eV, with 1 electron between them for every 13 atoms."]}, "run_times": {"this_property": ["r²SCAN single point with band energies, 2 runs (13 atoms, 6×6×6 k-mesh): 24 s (bands at 20 k-points) and 29 s (bands at 35 k-points) on 4 vCPUs (AMD EPYC).", "r²SCAN single point with band energies (13 atoms, 6×6×6 k-mesh, bands at 320 k-points): 39 s on 16 vCPUs (AMD EPYC).", "BoltzTraP2, band interpolation and Boltzmann transport, 2 runs (13 atoms, 3 bands): 2 s (20 irreducible k-points) and 2 s (35 irreducible k-points) on 4 vCPUs (Intel Xeon).", "Together these used 14 vCPU-minutes."]}}